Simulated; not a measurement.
{"formula": "ThPd2Ge2", "space_group": "I4/mmm", "property": "phonon-limited electrical resistivity", "method": {"name": "Harmonic phonons and their coupling to the electrons by linear response in r²SCAN, without spin–orbit coupling, and then the Boltzmann equation, whose result our own script scales to the converged plasma energy", "program": "dft", "known_error": "In our tests it gave 0.35 to 1.6 times the measured resistivities of 37 compounds, and typically 0.85 times."}, "notes": ["The mesh of phonons stands for a supercell 12 Å wide. The electrons' smearing of 0.4 eV, with which the phonons were calculated, can hide a weak charge-density wave. For the sums over the Fermi surface, the phonons and their coupling were interpolated onto a much denser mesh.", "The resistivity that is given without an axis is the inverse of the conductivity's mean over directions, the mean free path is a mean too, and the plasma energy a root mean square.", "Spin fluctuations are left out, and if they are strong here they would add to the resistivity. Spin–orbit coupling is left out, which may matter with Th.", "In our tests on 20 superconductors, λ in r²SCAN was typically 1.5 times the value inferred from experiment."], "caution": "Some of these results are doubtful; see the notes after them.", "values": {"resistivity_300K_microohm_cm": 22, "resistivity_by_axis_300K_microohm_cm": {"a": 32, "c": 14}, "resistivity_rise_300K_percent_per_K": 0.35, "resistivity_77K_microohm_cm": 4.5, "resistivity_of_8nm_wire_along_best_of_three_axes_300K_microohm_cm": 22, "current_weighted_mean_free_path_300K_nm": 6.4, "drude_lifetime_300K_fs": 8.8, "electronic_thermal_conductivity_by_wiedemann_franz_300K_W_per_m_K": 33, "plasma_energy_eV": 5.0, "plasma_energy_by_axis_eV": {"a": 4.4, "c": 6.2}, "root_mean_square_fermi_speed_1e6_m_per_s": 0.66, "states_of_both_spins_at_fermi_level_per_eV_per_atom": 0.42, "electron_phonon_coupling_lambda": 0.49, "transport_electron_phonon_coupling": 0.5, "phonon_energy_below_which_half_of_the_transport_coupling_lies_meV": 8.9, "phonon_energy_below_which_half_of_the_resistivity_at_77K_lies_meV": 8.3}, "structure": {"cell": {"a": 4.317, "c": 10.161}, "sites": [["Th", "2a", 0, 0, 0], ["Pd", "4d", 0, 0.5, 0.25], ["Ge", "4e", 0, 0, 0.3789]], "relaxed_in": "r²SCAN", "starting_structure": "a calculated one from the Materials Project"}, "ground_state": {"method": "r²SCAN", "program": "dft", "energy_above_hull_meV_per_atom": 0, "magnetic_order": "none"}, "notes_on_the_results": {"notes": ["In μΩ cm, the resistivity is 1207 times the transport coupling, λ_tr, over the square of the plasma energy in eV, times 0.98 for how fully 300 K excites the phonons, and times 0.94 for the rest: the current favours the states that scatter least, and the bands change within kT of the Fermi level. The rise with temperature and the value at 77 K are by Ziman's formula, which at 77 K lay 10 to 80% above the full Boltzmann equation in our tests.", "The wire is a square one along c, the best of three directions at right angles, whose walls scatter every electron diffusely. Wires in other directions may differ: in our two tests on cubic metals, they gave up to 7% more in NiAl, and about twice as much in ReO₃.", "The mean free path isn't scaled to the converged plasma energy, and its convergence with the mesh for the Fermi surface wasn't checked. With an eighth of the points on the mesh for the Fermi surface, the resistivity comes out within 1%, and the wire's differs by under 1%. The full mesh's density of states is within 3% of the converged one. The phonons' own mesh wasn't refined. At q = (0.5, 0, 0.5) in the reciprocal axes of the cell that is given, where a distortion would double the primitive cell, the phonons are merely interpolated, so an instability there could be missed.", "The remaining notes are on the crystal's structure and ground state.", "Learned potentials relaxed some other structures of this formula and put them higher, and DFT didn't calculate them, so one may still be lower."]}, "run_times": {"this_property": ["r²SCAN single point, 2 runs (5 atoms): 8 s (128 k-points) and 15 s (972 k-points) on 4 vCPUs (Intel Xeon).", "r²SCAN relaxation (5 atoms, 400 k-points, 3 steps): 13 s on 4 vCPUs (Intel Xeon).", "r²SCAN DFPT electron–phonon coupling with its ground state, Boltzmann resistivity and Eliashberg equations (5 atoms, 432 k-points, 16-point q-mesh, 8,192-point fine k- and q-mesh): 34 min on 60 vCPUs (Intel Xeon).", "Together these used 34 vCPU-hours."]}}